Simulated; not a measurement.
{"formula": "Hf8C2O", "space_group": "C2/m", "property": "optical response and colour of a metal", "method": {"name": "r²SCAN", "program": "dft", "known_error": "In our tests on 21 metals, its reflectance near 633 nm missed the measured one by 4 percentage points in the median, but by 19 to 28 in copper, TiN and AuAl₂, and in an earlier test by 38 in VN."}, "notes": ["The spectrum is that of independent particles, without local fields or spin–orbit coupling. The free electrons' damping isn't calculated, but taken as 0.1 eV. The transitions between bands are smeared by 0.1 eV, and their lifetimes, which would smooth peaks and dips, are left out.", "A reflectance is a flat surface's at normal incidence, and the colour is that of its mirror reflection in daylight. They and ε are means over polarisations. The film is free-standing and has that mean ε, and the sunlight is AM1.5G. The sphere is far smaller than the wavelength, and a value for a range is a mean over photon energy.", "The lowest plasmon is taken as the first energy at which ε₁ rises through zero with an ε₂ under 2, or under 5 if that zero is sharp. The strongest peak of energy loss can lie far higher. Over 8 eV ε₁ often grazes zero, so the plasmon can be many eV wide, and another zero could have counted. Its energy hasn't been tested against measurement."], "values": {"unscreened_plasma_energy_of_free_electrons_eV": 2.23, "least_unscreened_plasma_energy_over_polarisations_eV": 1.86, "polarisation_of_plasmon_and_onset": "in the direction in which the crystal conducts best", "lowest_plasmon_eV": 18.84, "interband_onset_eV": null, "reflectance_percent": {"450 nm": 45, "550 nm": 45, "633 nm": 46, "650 nm": 46}, "permittivity_at_633_nm": {"ε1": 3.5, "ε2": 15}, "interband_ε2": {"0.5 eV": 63, "0.75 eV": 43, "1 eV": 29, "1.25 eV": 22, "1.5 eV": 18, "2 eV": 15, "3 eV": 12, "5 eV": 8.0}, "colour_CIELAB": {"L*": 73, "a*": 1, "b*": 0, "C*": 1}, "sunlight_absorbed_by_an_opaque_piece_percent": 49, "daylight_through_a_10_nm_film_percent": 30, "width_of_hyperbolic_range_eV": 0.0, "absorption_of_a_small_sphere_in_water_um2_per_um3": {"400 to 700 nm": 16, "700 to 1350 nm": 6.6}, "mean_interband_ε2_from_800_to_2500_nm": 33}, "structure": {"cell": {"a": 10.23, "b": 7.636, "c": 4.873, "beta": 90.62}, "sites": [["Hf", "4i", 0.1752, 0, 0.7378], ["Hf", "4i", 0.3899, 0, 0.2471], ["Hf", "8j", 0.105, 0.2114, 0.2421], ["C", "4i", 0.3871, 0, 0.7451], ["O", "2a", 0, 0, 0]], "relaxed_in": "r²SCAN", "starting_structure": "a calculated one from the Alexandria database"}, "ground_state": {"method": "r²SCAN", "program": "dft", "energy_above_hull_meV_per_atom": 84, "magnetic_order": "none"}, "notes_on_the_results": {"notes": ["The free electrons' plasma energy is 2.23 eV (2.7 at 10° from a, 2.1 at 11° from c and 1.9 along b). The plasmon is given for light polarised in the direction in which the crystal conducts best. That polarisation's ε₁ first rises through zero at 0.30 eV, but with an ε₂ of 94 that is too damped to count as a plasmon. The lowest zero that is sharp, or has little loss, is the plasmon at 18.84 eV.", "For light polarised in the direction in which the crystal conducts best, the ε₂ of the transitions between bands is already over 1 at 0.3 eV, the lowest energy that is looked at, so no onset is given. A clear window, in which it stays under 1 just above the plasmon, is looked for only where the plasmon lies under 5 eV.", "At 633 nm, depending on the polarisation, the reflectance runs from 43 to 49%, a contrast of 5 points by the unrounded values.", "The absorption of a small sphere of it in water has no strong, clear peak between 0.5 and 5 eV, but rises to 52 μm² per μm³ by 5 eV. The sphere's plasmon needs ε₁ near −3.5 and a small ε₂.", "From 6.27 eV to 7.86 eV, ε₁ is negative for one polarisation and positive for another, and that is the widest of several such stretches. But to count as hyperbolic it has to be larger in size than ε₂ in both, and no such range is 0.05 eV wide. Within that stretch it comes nearest at 6.96 eV, where ε is −0.96 + 6.0i along c and 1.1 + 6.1i perpendicular to the bc plane."]}, "run_times": {"this_property": ["r²SCAN single point with independent-particle optics (11 atoms, 288 k-points, 144-point k-mesh for the optics, 209 bands, k·p interpolation between the k-points): 52 s on 16 vCPUs (AMD EPYC)."]}}